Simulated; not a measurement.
{"material": "amorphous Ge₁₈P₇Te₇₅", "nominal_atomic_percent": {"Ge": 18.0, "P": 7.0, "Te": 75.0}, "how_its_cells_were_made": "A learned potential (a NEP) cooled 6 melts of about 100 atoms (starting temperature 1200 K) at 0.7 K/ps, under 0.3 GPa, and another, PET-MAD, annealed them. VASP, in r²SCAN+rVV10 without spin, then relaxed each glass's atoms and volume at 0 K. The melts were cooled under a load, which was chosen to bring six trial glasses near their measured densities. So fast a quench leaves more disorder than a real glass has, and the composition may really crystallise or unmix.", "cell": "Number 5 of 6. One cell's values scatter about the glass's.", "atoms_in_the_cell": {"Ge": 18, "P": 6, "Te": 74}, "structure": {"method": "A learned potential's quench, last relaxed in r²SCAN+rVV10 by our DFT code.", "cubic_cell_side_angstrom": 15.133, "positions_angstrom": {"Ge": [[8.45, 9.93, 14.29], [11.02, 9.53, 2.81], [4.91, 13.6, 5.51], [12.33, 1.76, 8.71], [5.65, 11.16, 9.91], [5.37, 3.73, 9.59], [2.96, 4.7, 5.7], [10.51, 6.72, 14.57], [15.1, 9.1, 8.14], [13.71, 7.51, 13.3], [13.91, 13.13, 11.91], [13.71, 3.58, 11.8], [12.9, 14.69, 0.82], [10.38, 2.82, 2.47], [9.63, 0.5, 5.9], [8.47, 1.79, 8.81], [3.25, 7.72, 8.68], [6.51, 13.03, 2.37]], "P": [[2.15, 9.83, 8.67], [0.72, 0.73, 13.01], [13.51, 9.58, 9.84], [11.92, 0.22, 4.98], [2.45, 10.06, 6.48], [13.8, 1.5, 12.91]], "Te": [[11.58, 13.76, 13.8], [11.79, 6.77, 10.79], [5.16, 0.21, 3.66], [10.89, 9.41, 0.01], [0.08, 10.34, 5.85], [10.67, 3.07, 14.98], [8.66, 1.08, 3.37], [11.17, 4.18, 11.57], [11.76, 9.9, 5.96], [4.33, 10.13, 11.89], [9.22, 5.06, 3.19], [6.2, 4.39, 7.22], [2.57, 7.41, 13.77], [5.11, 11.39, 4.17], [12.23, 6.47, 8.06], [3.23, 2.17, 9.41], [0.44, 8.16, 0.2], [8.59, 8.84, 3.72], [4.7, 8.65, 0.19], [0.21, 8.96, 11.51], [3.29, 8.69, 2.54], [2.05, 5.76, 9.89], [10.01, 7.79, 6.08], [14.62, 11.35, 1.89], [13.44, 7.65, 3.07], [2.31, 2.67, 12.98], [13.51, 0.28, 6.89], [14.48, 3.11, 9.35], [13.35, 13.06, 3.85], [7.89, 3.41, 14.62], [2.58, 13.77, 6.74], [6.53, 1.53, 7.1], [5.73, 7.67, 9.41], [8.04, 6.36, 0.51], [5.07, 12.92, 0.12], [3.3, 7.47, 6.06], [0.5, 5.99, 2.31], [7.56, 3.06, 10.88], [13.76, 2.1, 0.19], [5.82, 9.89, 7.62], [1.2, 14.14, 4.37], [0.32, 11.3, 13.28], [6.87, 3.35, 3.69], [0.78, 14.69, 10.78], [9.18, 14.23, 0.18], [4.8, 1.24, 13.04], [4.46, 5.43, 11.37], [7.14, 10.25, 1.41], [8.4, 12.01, 12.72], [4.7, 13.57, 9.77], [12.58, 2.34, 3.78], [8.18, 10.74, 10.32], [10.8, 12.29, 2.77], [3.13, 3.76, 1.54], [7.54, 7.79, 13.12], [15.0, 6.53, 7.63], [8.91, 12.82, 5.08], [10.69, 12.1, 7.16], [2.4, 11.31, 3.03], [2.87, 2.07, 6.71], [7.99, 0.72, 13.39], [4.29, 0.4, 0.5], [2.92, 12.61, 11.89], [11.51, 0.48, 10.89], [13.64, 12.03, 9.43], [11.95, 5.78, 1.59], [10.36, 3.06, 7.47], [9.33, 14.56, 9.5], [0.22, 13.59, 0.27], [4.45, 5.23, 3.47], [6.85, 13.46, 7.25], [15.04, 5.19, 13.3], [1.77, 2.07, 3.36], [0.48, 4.27, 4.69]]}}, "density": {"method": "The volume that VASP's r²SCAN+rVV10 gave after the learned potential's quench.", "known_error": "It was about 4% under the measured density in 32 chalcogenide glasses and films.", "g_per_cm3": 5.24}, "thermal_conductivity": {"method": "Calculated by the harmonic theory of Allen and Feldman, in r²SCAN+rVV10 without spin, by our plane-wave PAW DFT code. That relaxed the cell's atoms again at its volume, to 0.003 eV/Å, and found its force constants by perturbation theory, at 300 eV and Γ. They were interpolated to 4×4×4 wavevectors. The long-ranged forces of the Born charges are left out in this cell, where the filled and empty levels at that k-point, which may be a defect's, lie within 0.5 eV, and the levels there are smeared by 0.05 eV. A mode's diffusivity sums its couplings to the others by the heat flux, and we gave that sum's delta function a Gaussian's standard deviation of 0.29 meV, which is four spacings of the lower half of the modes. The modes have Bose–Einstein statistics, and the structure is frozen at every temperature. Anharmonicity, the long free paths of sound waves, any electrons' heat and a film's interfaces are left out.", "known_error": "It usually reads low, and it failed its check on changes. For about 35 chalcogenide glasses and films at room temperature, it gave a median of about 0.75 of the measured value, and 0.6 to 1.15 for eight in ten. Most bulk selenides read about 0.7, as did Ge₂Sb₂Te₅, the best-measured film, while one laboratory's films and two Te-rich glasses mostly read high. It followed the changes among bulk Ge–Ga–Se glasses, but among like tellurides it did worse than assuming none. Other temperatures are unchecked, and many such glasses soften or crystallise below 600 K.", "at_300_k_w_per_m_k": 0.121, "along_x_y_and_z_at_300_k_w_per_m_k": [0.121, 0.125, 0.116], "by_temperature_w_per_m_k": {"100 K": 0.115, "150 K": 0.118, "200 K": 0.12, "250 K": 0.12, "300 K": 0.121, "400 K": 0.121, "500 K": 0.121, "600 K": 0.121}}, "run_times": ["r²SCAN+rVV10 relaxation, perturbation theory and Allen–Feldman sums in our DFT code (98 atoms): 3,052 s on 16 vCPUs (AMD EPYC)."]}